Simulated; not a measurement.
{"guest": "Ta", "face": "Pd(111)", "about": "Ta in place of Pd, from the face inwards. That bears on whether it gathers at the face of a growing film of Pd, or is buried in it.", "method": "Plane-wave PAW DFT in VASP 6.6.1, with its usual datasets at 450 eV. rev-vdW-DF2 made the structures, from the proposals of the learned potential PET-MAD. RPBE, BEEF-vdW and r²SCAN+rVV10 are single points on those, with all lengths scaled to each one's own lattice. The face is an ideal one, in a small cell with no other defect, and energies are electronic unless they say otherwise. The slab is Pd54, 11.3 Å thick with its lowest 18 atoms held, in a cell of 0.60 nm² by 24.8 Å. Its k-mesh is 3×3 for structures and 4×4 shifted for energies, which are extrapolated from a Gaussian smearing of 0.2 eV, and have a dipole correction. The slab's runs have no spin, and each state was tested for a magnet from one start in rev-vdW-DF2. Against rev-vdW-DF2's, lengths are +1.8% in RPBE, +1.8% in BEEF-vdW, -0.3% in r²SCAN+rVV10. The guest is counted from solid Ta, and the atom that it replaces from solid Pd.", "search": "One Pd atom was replaced in each of 3 of its planes. At each site, PET-MAD relaxed 32 starts up to 1.5 Å off the site, and DFT the lowest one or two that stayed within 2.4 Å of it and left the other atoms on theirs. Any structure in which whole planes of the film had slid was set aside, even if lower, since these values are for the unfaulted film. The guest may be lower between the atoms, on top of the face, or where a neighbour has filled the site, none of which is sought here, and nor is any barrier.", "known_errors": ["Our check against measurements, mostly quoted ones, had only lone atoms in pure metals, with no halogen and only two on a lattice site. It added the interstitials' zero-point energies. For the deepest H's energy against the enthalpy of solution in the bulk, in 14 cases (H), rev-vdW-DF2 was off by a mean 0.11 eV (24% of their mean size), and by 21% in the changes between them, which met our mark. The first figure is 42% in RPBE, 52% in BEEF-vdW and 23% in r²SCAN+rVV10. For the face's state against the deepest, beside the enthalpy of segregation, in 15 cases (C, S, Si and H), rev-vdW-DF2 was off by a mean 0.29 eV (23% of their mean size), and by 56% in the changes between them, which missed our mark. The first figure is 25% in RPBE, 25% in BEEF-vdW and 30% in r²SCAN+rVV10. Those on a lattice site were off by 0.70 eV (50%) and 0.75 eV (79%), against measurements that we had marked beforehand as weak.", "In random samples, the differences between a case's states and tops moved by a mean 0.01 eV (1% of their mean size) and at most 0.10 eV, in 174 cases, with two more k-points each way in rev-vdW-DF2. Lone atoms' formation energies then moved by a mean 0.01 eV (1% of their mean size) and at most 0.14 eV, in 171 cases. The Bader charges' grid wasn't tested.", "Our DFT code, a second code with its own datasets, differed on the energies between states and tops by a mean 0.02 eV (1% of their mean size) and at most 0.14 eV, in 122 cases, and in r²SCAN+rVV10 by a mean 0.02 eV (1% of their mean size) and at most 0.15 eV, in 122 cases. It didn't repeat the formation energies.", "On lattice sites, a larger slab moved those differences in rev-vdW-DF2 by a mean 0.11 eV (13% of their mean size) and at most 0.53 eV, in 18 cases, and the formation energies by a mean 0.09 eV (5% of their mean size) and at most 0.59 eV, in 20 cases.", "Between the atoms, a larger slab moved those differences in rev-vdW-DF2 by a mean 0.08 eV (4% of their mean size) and at most 0.37 eV, in 9 cases, and the formation energies by a mean 0.05 eV (4% of their mean size) and at most 0.20 eV, in 9 cases.", "With three times the starts, on the same potential, 1 of 119 states and 1 of 15 tops were new or over 0.05 eV lower."], "sites": [{"site_under_the_outermost_atoms_Å": 0.0, "the_guest_lies": "in the site", "formation_energy_eV": {"rev-vdW-DF2": -2.29, "RPBE": -2.14, "BEEF-vdW": -2.03, "r²SCAN+rVV10": -2.37, "range": "0.34 eV, 15% of their mean size", "signs": "agree"}, "energy_over_that_at_4.5_Å_eV": {"rev-vdW-DF2": 0.87, "RPBE": 0.89, "BEEF-vdW": 0.9, "r²SCAN+rVV10": 0.87, "range": "0.03 eV, 3% of their mean size", "signs": "agree"}, "in_rev-vdW-DF2": {"move_off_the_site_Å": 0.22, "height_over_the_clean_face's_outermost_atoms_Å": -0.22, "nearest_neighbours_Å": {"Pd": [2.57, 2.57, 2.57, 2.72, 2.72, 2.72, 2.72, 2.72, 2.72]}, "bader_charge_e": 1.48, "largest_move_of_a_film_atom_Å": 0.08, "it_and_its_neighbours_Å": "Ta 0.00 0.00 -0.22; Pd 0.00 -1.60 -2.24; Pd 1.38 0.80 -2.24; Pd -1.38 0.80 -2.24; Pd 1.36 -2.34 0.05; Pd -1.36 -2.34 0.05; Pd 2.71 0.00 0.05; Pd -2.71 0.00 0.05; Pd 1.35 2.35 0.05; Pd -1.35 2.35 0.05"}}, {"site_under_the_outermost_atoms_Å": 2.3, "the_guest_lies": "in the site", "formation_energy_eV": {"rev-vdW-DF2": -3.45, "RPBE": -3.3, "BEEF-vdW": -3.18, "r²SCAN+rVV10": -3.53, "range": "0.35 eV, 10% of their mean size", "signs": "agree"}, "energy_over_that_at_4.5_Å_eV": {"rev-vdW-DF2": -0.28, "RPBE": -0.27, "BEEF-vdW": -0.25, "r²SCAN+rVV10": -0.3, "range": "0.05 eV, 18% of their mean size", "signs": "agree"}, "in_rev-vdW-DF2": {"move_off_the_site_Å": 0.09, "height_over_the_clean_face's_outermost_atoms_Å": -2.18, "nearest_neighbours_Å": {"Pd": [2.7, 2.7, 2.7, 2.73, 2.73, 2.73, 2.73, 2.73, 2.73, 2.78, 2.78, 2.78]}, "bader_charge_e": 1.6, "largest_move_of_a_film_atom_Å": 0.04, "it_and_its_neighbours_Å": "Ta 0.00 0.00 -2.18; Pd 1.37 -0.79 0.01; Pd -1.37 -0.79 0.01; Pd 0.00 1.58 0.01; Pd -2.73 0.00 -2.25; Pd -1.36 -2.36 -2.25; Pd -1.36 2.36 -2.25; Pd 1.37 -2.36 -2.25; Pd 2.73 0.00 -2.25; Pd 1.36 2.36 -2.25; Pd 1.36 0.79 -4.47; Pd 0.00 -1.57 -4.47; Pd -1.36 0.79 -4.47"}}, {"site_under_the_outermost_atoms_Å": 4.5, "the_guest_lies": "in the site", "formation_energy_eV": {"rev-vdW-DF2": -3.16, "RPBE": -3.03, "BEEF-vdW": -2.93, "r²SCAN+rVV10": -3.24, "range": "0.31 eV, 10% of their mean size", "signs": "agree"}, "in_rev-vdW-DF2": {"move_off_the_site_Å": 0.03, "height_over_the_clean_face's_outermost_atoms_Å": -4.48, "nearest_neighbours_Å": {"Pd": [2.71, 2.71, 2.71, 2.73, 2.73, 2.73, 2.73, 2.74, 2.74, 2.75, 2.75, 2.75]}, "bader_charge_e": 1.57, "largest_move_of_a_film_atom_Å": 0.04, "it_and_its_neighbours_Å": "Ta 0.00 0.00 -4.48; Pd 1.37 -0.79 -2.28; Pd 0.00 1.58 -2.28; Pd -1.37 -0.79 -2.28; Pd 1.37 -2.37 -4.50; Pd -1.37 -2.37 -4.50; Pd 2.73 0.00 -4.50; Pd -2.73 0.00 -4.50; Pd -1.37 2.37 -4.50; Pd 1.37 2.37 -4.50; Pd 0.00 -1.58 -6.73; Pd -1.36 0.79 -6.73; Pd 1.37 0.79 -6.73"}}], "run_times": ["rev-vdW-DF2 single points on a crystal at several volumes in VASP, 2 runs (1 atoms): 374 to 398 s each on 16 vCPUs (AMD EPYC).", "RPBE single points on a crystal at several volumes in VASP, 2 runs (1 atoms): 25 s each on 16 vCPUs (AMD EPYC).", "BEEF-vdW single points on a crystal at several volumes in VASP, 2 runs (1 atoms): 225 to 386 s each on 16 vCPUs (AMD EPYC, Intel Xeon).", "r²SCAN+rVV10 single points on a crystal at several volumes in VASP, 2 runs (1 atoms): 84 to 97 s each on 16 vCPUs (AMD EPYC).", "a search with the learned potential PET-MAD, 4 runs (54 atoms): 36 to 54 s each on 16 vCPUs (AMD EPYC).", "rev-vdW-DF2 relaxation of a slab in VASP, with the learned potential PET-MAD choosing the steps, 5 runs (54 atoms): 615 to 777 s each on 16 vCPUs (AMD EPYC, Intel Xeon).", "rev-vdW-DF2 single point on a slab in VASP, with Bader's charges by critic2, 4 runs (54 atoms): 684 to 884 s each on 16 vCPUs (AMD EPYC).", "RPBE, BEEF-vdW and r²SCAN+rVV10 single points on a slab in VASP, 4 runs (54 atoms): 1,892 to 4,734 s each on 16 vCPUs (AMD EPYC, Intel Xeon).", "rev-vdW-DF2 test for spin in VASP, 4 runs (54 atoms): 1,312 to 2,909 s each on 16 vCPUs (AMD EPYC)."]}